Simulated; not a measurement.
{"property": "adsorption energy", "adsorbate": "C2H4", "adsorbate_name": "ethylene", "adsorbate_formula": "C2H4", "surface": "bare wurtzite ZnO(10-10)", "series": ["Adsorption of C2H4 on the bare nonpolar faces of hexagonal semiconductors, changing the compound", "Adsorption of C2H4 on bare oxides, changing the oxide", "Adsorption of C2H4 on wurtzite ZnO(10-10), changing how the surface is ended"], "definition": "The energy of the slab with one adsorbate, less those of the relaxed clean slab and the free adsorbate, so that a negative one means binding. It has no zero-point, thermal or spin–orbit term.", "method": "Plane-wave PAW DFT, with a dipole correction and Gaussian smearing of 0.01 eV, extrapolated to none. r²SCAN+rVV10 relaxed the slabs at a cutoff of 570 eV with the Γ point. rev-vdW-DF2, RPBE-D3, HSE06-D3 and ωB97M-V are self-consistent single points on those structures, at 510 eV (570 for ωB97M-V). D3 is the dftd3 library's, with zero damping for RPBE and Becke–Johnson damping for HSE06. The free adsorbate is in a box, at Γ. The DFT code's cutoffs are the middle of a smooth edge, and its single points have its search for lower electronic states. The slab's runs have no spin, and that with the adsorbate was tested for a magnetic state.", "slab": "The slab was cut from the bulk crystal, with 4 bilayers, of which the lowest 2 are held. Its back is bare and relaxed. Its cell has 64 Zn and 64 O, and one adsorbate on one side, which is 0.75 per nm².", "search": "The learned potential PET-MAD with D3 proposed poses from 80 starts and 48 further moves. DFT took a few steps in 10 trials, and went on to relax 4. The search was for the whole molecule, and didn't look for its reactions, whose products may lie much lower. Starts were put in contact, so a barrier may lie between the gas and a structure here.", "known_errors": "Against 25 measured energies of small molecules on bare MgO, TiO₂ and ZnO, r²SCAN+rVV10 passed our check. It missed them by 0.12 eV on average (20% of their mean), always binding too strongly, and changes between like cases by 0.08 eV (23%). The other methods' errors in the energies were 9% in rev-vdW-DF2, 17% in RPBE-D3, 24% in HSE06-D3 and 19% in ωB97M-V. In 76 adsorptions of molecules on silicon and, less often, its oxide and nitride, mostly weak ones, the mean differences from our values corrected to CCSD(T) were 8% (0.05 eV) for r²SCAN+rVV10, 10% for rev-vdW-DF2, 12% for ωB97M-V, 15% for RPBE-D3 and 17% for HSE06-D3. In 70 random cases, two searches that were at least as thorough as this one differed by over 0.05 eV in five (by up to 1.2 eV, or about 50%), and in a sixth only one of them found a minimum with the molecule whole. So a lower structure is missed in a few per cent or more. In 25 cases, 1.3 to 2 times the area moved the energy by 0.02 eV on average (1%), and 0.19 at most. In 27 cases on nine crystalline faces, a slab half as thick again moved it by 0.01 eV on average (1%) and 0.08 at most, but on rutile TiO₂(110) the thickness moved it by up to 0.3 eV (12%).", "adsorption_energy_eV": {"r²SCAN+rVV10": -0.86, "rev-vdW-DF2": -0.7, "RPBE-D3": -0.79, "HSE06-D3": -0.76, "ωB97M-V": -0.81}, "agreement": "The 5 functionals agree on the sign. They span 0.16 eV, or 19% of r²SCAN+rVV10's value.", "log10_of_the_desorption_rate_per_s": {"about": "Only an estimate, which takes the binding energy for the barrier. Its prefactor of 1e15 per second is assumed, and could be off by two or three powers of ten. Each 0.1 eV of error in the energy is about another, and r²SCAN+rVV10 mostly binds too strongly, so the true rate is probably higher, and may lie outside the range. A reaction may come first.", "150 °C": {"r²SCAN+rVV10": 5, "range_over_the_functionals": [5, 7]}, "300 °C": {"r²SCAN+rVV10": 7, "range_over_the_functionals": [7, 9]}}, "in_r²SCAN+rVV10": {"geometry": {"about": "A bond here is a distance within 0.4 Å of the sum of two covalent radii, or 0.3 Å with H.", "binding": "2 of its C are each bonded to 1 Zn of the surface.", "bonds_to_the_surface": {"adsorbate C (which had bonds to 1 C and 2 H) to surface Zn (which had bonds to 3 O)": {"ang": [2.36, 2.36], "bond_index_ICOBI": [0.11, 0.11]}}, "height_of_its_lowest_C_over_the_outermost_O_ang": 2.07, "its_most_changed_bonds_free_and_adsorbed_ang": {"C–C": [[1.325, 1.343]], "C–H": [[1.083, 1.086], [1.083, 1.086], [1.084, 1.086], [1.084, 1.086]]}, "largest_move_in_the_slab_but_for_H_ang": {"Zn": 0.31}, "shortest_distance_to_its_periodic_images_ang": 8.6}, "parts_of_the_energy_eV": {"straining_the_slab": 0.17, "straining_the_adsorbate": 0.02, "joining_the_two_in_those_shapes": -1.05}, "rVV10's_term_within_the_whole_eV": -0.2, "bader_charges_e": {"net_on_the_adsorbate's_atoms": 0.11, "at_its_closest_bonds_before_and_after": {"adsorbate C (which had bonds to 1 C and 2 H)": [-0.03, -0.09], "surface Zn (which had bonds to 3 O)": [1.25, 1.25]}}, "dipole_of_the_free_adsorbate_debye": 0.0, "shift_of_the_vacuum_level_on_adsorption_eV": -0.48, "vibrations": {"about": "Harmonic and unscaled. The slab is fixed but for atoms bonded to the adsorbate (unless 6.5 or more times as heavy as their partner), so some modes are partly the slab's. The zero-point change is with all of it fixed. The adsorbed list has only modes with over 12% of their kinetic energy on the adsorbate. Modes against the surface are rough, and those under 100 cm⁻¹ aren't listed.", "free_per_cm": [3224, 3194, 3133, 3119, 1683, 1470, 1380, 1245, 1078, 973, 967, 831], "adsorbed_per_cm": [3213, 3188, 3104, 3100, 1625, 1452, 1356, 1248, 1097, 1037, 1009, 837, 392, 235, 202, 198, 140], "change_of_zero_point_energy_on_adsorption_eV": 0.06}, "other_relaxed_structures": [{"binding": "1 of its C is bonded to 1 Zn of the surface.", "closest_bonds": ["adsorbate C (which had bonds to 1 C and 2 H) to surface Zn (which had bonds to 3 O), 2.32 Å"], "energy_from_the_same_zero_eV": -0.8}], "structure": {"about": "In Å, from the slab's nearest atom, with z along the outward normal.", "cell_ang": [[12.903, 0.0, 0.0], [0.0, 10.392, 0.0], [0.0, 0.0, 30.0]], "adsorbate": ["C -0.67 -0.76 2.13", "C 0.67 -0.73 2.14", "H -1.25 0.12 2.39", "H -1.20 -1.68 1.91", "H 1.24 -1.63 1.93", "H 1.22 0.17 2.41"], "nearest_atoms_of_the_slab": ["Zn 0.00 0.00 0.00", "O 0.00 -3.27 0.07", "Zn -1.61 -2.66 -0.79", "Zn 1.61 -2.66 -0.79", "O 1.59 -0.70 -0.91", "O -1.59 -0.70 -0.91", "O 0.00 1.88 0.05", "O -3.21 -3.27 0.07", "O 3.21 -3.27 0.07", "Zn -3.21 0.12 -0.33", "Zn 3.21 0.12 -0.33", "O -3.22 1.92 0.06", "O 3.22 1.92 0.06"]}}, "orbital_levels_from_the_vacuum_eV": {"about": "A thin slab's edges differ from a thick crystal's, and may be those of either face. An empty level within 1.2 eV of the vacuum is left out.", "r²SCAN+rVV10": {"clean_slab_over_the_whole_zone": {"highest_filled": -5.9, "lowest_empty": -4.64}, "free_adsorbate": {"highest_filled": -6.95}, "with_the_adsorbate_on_the_mesh": {"highest_filled": -5.43, "lowest_empty": -4.14, "shares_of_those_on_the_adsorbate": [0.0, 0.01]}}, "HSE06": {"clean_slab_over_the_whole_zone": {"highest_filled": -6.7, "lowest_empty": -4.16}, "free_adsorbate": {"highest_filled": -7.51}, "with_the_adsorbate_on_the_mesh": {"highest_filled": -6.25, "lowest_empty": -3.68, "shares_of_those_on_the_adsorbate": [0.0, 0.01]}}}, "runs_below": "They are those on the slab with its adsorbate, and any that ran out of memory. The references' had like inputs, and are left out with their warnings. The first steps were stopped after six on purpose, which the DFT code can call a failure.", "run_times": ["search for poses with the learned potential PET-MAD-S 1.6.0 and D3 (134 atoms): 1,337 s on 16 vCPUs (AMD EPYC).", "r²SCAN+rVV10 first steps from several poses in the DFT code, 3 runs (134 atoms): 255 to 521 s each on 8 vCPUs (AMD EPYC, Intel Xeon).", "r²SCAN+rVV10 relaxation, 4 runs (134 atoms): 71 to 531 s each on 8 vCPUs (AMD EPYC, Intel Xeon).", "r²SCAN+rVV10 forces at displaced structures, for vibrations, in the DFT code (134 atoms): 4,455 s on 8 vCPUs (Intel Xeon).", "r²SCAN+rVV10 single point, 2 runs (134 atoms): 516 to 747 s each on 8 vCPUs (Intel Xeon).", "rev-vdW-DF2 and RPBE single points (134 atoms): 57 s on 8 vCPUs (Intel Xeon).", "HSE06 single point (134 atoms): 977 s on 8 vCPUs (Intel Xeon).", "run in the DFT code that needed more memory: 506 s on 8 vCPUs (AMD EPYC).", "ωB97M-V single point (134 atoms): 1,911 s on 16 vCPUs (Intel Xeon)."]}